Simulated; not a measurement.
{"formula": "C18H16N2O6", "space_group": "P-1", "property": "band gap", "method": {"name": "HSE06, without phonons or spin–orbit coupling, but for the values that name the coupling", "program": "dft", "known_error": ""}, "notes": ["Coordinates of k are in the reciprocal axes of the conventional cell."], "values": {"band_gap_eV": 3.27, "gap_type": "direct", "valence_top_at": "zone-boundary point k = (0, 0, 0.5)", "conduction_bottom_at": "zone-boundary point k = (0, 0, 0.5)", "least_direct_gap_eV": 3.27, "band_gap_with_spin_orbit_eV": 3.27}, "structure": {"cell": {"a": 5.89, "b": 6.719, "c": 10.312, "alpha": 102.06, "beta": 97.59, "gamma": 100.3}, "sites": [["C", "2i", -0.0002, 0.168, 0.096], ["C", "2i", 0.1938, 0.9964, 0.9467], ["C", "2i", 0.2222, 0.2427, 0.6964], ["C", "2i", 0.2365, 0.0417, 0.6375], ["C", "2i", 0.3586, 0.8874, 0.2558], ["C", "2i", 0.373, 0.6886, 0.1925], ["C", "2i", 0.4167, 0.3791, 0.7832], ["C", "2i", 0.4469, 0.9746, 0.6596], ["C", "2i", 0.4693, 0.7644, 0.5947], ["H", "2i", 0.0016, 0.6981, 0.8249], ["H", "2i", 0.0624, 0.2982, 0.6759], ["H", "2i", 0.0841, 0.9337, 0.5743], ["H", "2i", 0.1956, 0.9392, 0.2406], ["H", "2i", 0.2233, 0.5847, 0.1238], ["H", "2i", 0.3082, 0.5067, 0.4716], ["H", "2i", 0.3505, 0.9932, 0.9025], ["H", "2i", 0.4502, 0.341, 0.1108], ["O", "2i", 0.2765, 0.645, 0.5182], ["O", "2i", 0.343, 0.2935, 0.3889], ["O", "2i", 0.3933, 0.5703, 0.8413], ["N", "2i", 0.1933, 0.164, 0.0423]], "relaxed_in": "r²SCAN+rVV10", "starting_structure": "a measured one from the Crystallography Open Database"}, "ground_state": {"method": "r²SCAN+rVV10", "program": "dft", "energy_above_hull_meV_per_atom": 201, "band_gap_eV": 2.4, "magnetic_order": "none"}, "notes_on_the_results": {"notes": ["The conduction bands are as low at Γ, to within 0.01 eV.", "Spin–orbit coupling doesn't change the gap in r²SCAN on this structure, and so is taken not to change HSE06's.", "The remaining notes are on the crystal's structure and ground state.", "Its volume ends 5% smaller than in the measured structure from which it began. The calculation leaves out thermal and zero-point expansion."]}, "run_times": {"this_property": ["HSE06 single point with band energies (42 atoms, 24 k-points, bands at 5 k-points): 23 s on 16 vCPUs (AMD EPYC).", "r²SCAN single point, 2 runs (42 atoms): 7 s (24 k-points) and 16 s (120 k-points) on 16 vCPUs (AMD EPYC).", "r²SCAN single point with band energies, 2 runs (42 atoms, 24 k-points): 9 s (bands at 38 k-points) and 19 s (bands at 114 k-points) on 16 vCPUs (AMD EPYC).", "r²SCAN+SOC single point with band energies (42 atoms, 24 k-points, with a search for the band edges over many further k-points): 18 s on 16 vCPUs (AMD EPYC).", "Together these used 25 vCPU-minutes.", "Of these, the runs added for a study of the band edges with spin–orbit coupling (methods run: r²SCAN, r²SCAN+SOC) used 18 vCPU-minutes.", "A calculation may also rest on runs that weren't added for it."]}}